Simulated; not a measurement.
{"formula": "MgSiO3", "space_group": "P2_1/c", "property": "surface energy and band edges", "of": {"face": "(1 0 0)", "terminations": ["half a plane of Mg, with O at 1.04 Å, O at 1.14 Å, O at 1.31 Å and Si at 1.78 Å beneath it as cut", "half a plane of Mg, with O at 1.12 Å beneath it as cut"]}, "method": {"name": "r²SCAN on a slab", "program": "dft"}, "notes": ["The cut leaves half of one plane on each side, and a face that ends in a whole plane can have very different values.", "The cut breaks 26.4 Mg–O (1.99 to 2.39 Å) bonds per nm², for the two new faces together.", "The slab's two sides differ, so its energy and stress are their means, and any pair of numbers is in the order of the terminations.", "The slab is bare and stoichiometric. A learned potential (PET-OMat) chose its cut.", "The remaining notes are on the crystal's structure and ground state.", "The gap in r²SCAN is typically 20 to 30% too narrow, by our tests."], "caution": "Some of these results are doubtful; see the notes after them.", "values": {"mean_surface_energy_J_per_m2": null, "ionisation_energy_eV": null, "electron_affinity_eV": null}, "structure": {"cell": {"a": 9.375, "b": 8.81, "c": 5.166, "beta": 103.28}, "sites": [["Mg", "4e", 0.2441, 0.0127, 0.4574], ["Mg", "4e", 0.2489, 0.6536, 0.4652], ["Si", "4e", 0.0536, 0.1629, 0.825], ["Si", "4e", 0.4567, 0.159, 0.2527], ["O", "4e", 0.1057, 0.193, 0.1542], ["O", "4e", 0.1239, 0.6604, 0.7474], ["O", "4e", 0.1344, 0.0176, 0.7447], ["O", "4e", 0.3665, 0.6604, 0.1797], ["O", "4e", 0.3769, 0.5009, 0.6979], ["O", "4e", 0.3938, 0.2185, 0.5114]], "relaxed_in": "r²SCAN", "starting_structure": "a measured one from the Crystallography Open Database", "slab": {"atoms": 120, "thickness_A": 27.4, "surface_cell": {"a": 5.17, "b": 8.81, "gamma": 90.0}}}, "ground_state": {"method": "r²SCAN", "program": "dft", "energy_above_hull_meV_per_atom": 0, "magnetic_order": "none"}, "notes_on_the_results": {"notes": ["As cut, the slab has an electric field inside, from a polar cut or from charge that passes between its sides, and it wasn't relaxed. Another termination of this face needn't have one. Such a field tilts a slab's levels, and makes its energy depend on its thickness. So its figures are unreliable, and none is given as a value."], "on_the_method": {"known_error": "None applies, since it gives no value."}}, "run_times": {"this_property": ["The learned potential PET-OMat, first guess at the structure, which DFT may not use (40 atoms): 11 s on 4 vCPUs (AMD EPYC).", "The learned potential PET-OMat, screening and relaxations of candidate slabs, 4 runs: from 2.5 min (at most 128 atoms, 1 face) to 13 min (at most 128 atoms, 12 faces) on 16 vCPUs, summing to 26 min.", "r²SCAN relaxation in a fixed cell, 6 runs (8 k-points, cell with vacuum): from 2.5 min (80 atoms, 6 steps) to 12 min (120 atoms, 7 steps) on 16 vCPUs (AMD EPYC), summing to 34 min.", "r²SCAN single point, 17 runs: from 7 s (40 atoms, 32 k-points) to 53 min (120 atoms, 77 k-points, cell with vacuum) on 16 vCPUs, summing to 88 min.", "r²SCAN single point with band energies, 3 runs (120 atoms, cell with vacuum): from 3.2 min (8 k-points, bands at 22 k-points) to 12 min (12 k-points, bands at 29 k-points) on 16 vCPUs (AMD EPYC), summing to 20 min.", "r²SCAN single point with band energies, 2 runs (40 atoms, bands at 1 k-point): 15 s (20 k-points) and 17 s (16 k-points) on 4 vCPUs (AMD EPYC).", "HSE06 single point, 4 runs: from 58 s (40 atoms, 16 k-points) to 17 min (80 atoms, 6 k-points, cell with vacuum) on 16 vCPUs (AMD EPYC), summing to 43 min.", "Together these used 56 vCPU-hours.", "These runs were for 4 cuts of its faces together."]}}